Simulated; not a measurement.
{"formula": "Pd5Cu2Au5", "space_group": "C2/m", "property": "orbital make-up of the electronic states", "method": {"name": "r²SCAN, with Löwdin's projections of the states", "program": "our DFT code", "known_error": "In our tests on 61 crystals, our DFT code and VASP agreed within 0.05 eV on a centre and 1 point on a share nine times in ten, but another choice of orbitals often changes a share by 10 to 60% of itself, and typically moves a centre by 0.1 eV, or by 0.3 for an early metal's d and 0.7 for a metal's p."}, "notes": ["Our DFT code projects the states on free atoms' orbitals, made orthogonal by Löwdin's method, and our own script averages over energy, so counts and shares are approximate.", "A shell's centre is the mean energy of the middle 80% of its filled states, over all its element's atoms, and its marks are the means around their 10% and 90% points. Its count includes its share of the bonds, so a formally empty shell has one too.", "Energies are from the Fermi level, and states are counted down to −12 eV. A shell may have gaps between its marks, so its centre is a mean and needn't be a level. Weight in a distant band can pull a mark far out, and the centre too.", "Densities of states are of both spins, and are converged to about 5%, except beside narrow peaks and in dips. Those at the Fermi level are averaged over about 0.1 eV, so beside a steep edge they take in its tail.", "The rest of the states lies in shells that aren't named, such as most elements' outer s, or in no orbital, as between the atoms. Most metals' empty p shells aren't projected on, so their neighbours' counts and shares take in part of that weight.", "These states are calculated without spin–orbit coupling, which would split Au 5d."], "values": {"filled_shells": {"Pd 4d": {"electrons_per_atom": 9.4, "centre_eV": -2.19, "lower_mark_eV": -4.8, "upper_mark_eV": -0.6}, "Cu 3d": {"electrons_per_atom": 9.8, "centre_eV": -2.04, "lower_mark_eV": -3.6, "upper_mark_eV": -1.0}, "Au 5d": {"electrons_per_atom": 9.7, "centre_eV": -4.2, "lower_mark_eV": -5.8, "upper_mark_eV": -1.5}}, "states_at_the_fermi_level_per_eV_per_atom": 0.41, "mean_states_per_eV_per_atom_in_ranges_from_the_fermi_level": {"−1.5 to 0 eV": 1.55, "−0.3 to 0 eV": 0.58, "0 to 0.3 eV": 0.31, "0 to 1.5 eV": 0.28}, "shares_at_the_fermi_level_percent": {"Pd 4d": 54, "Au 5d": 12, "Cu 3d": 5, "the rest": 29}, "states_at_the_fermi_level_per_eV_per_atom_of_its_element": {"Pd 4d": 0.53, "Cu 3d": 0.12, "Au 5d": 0.12}}, "structure": {"cell": {"a": 11.872, "b": 3.936, "c": 8.882, "beta": 116.54}, "sites": [["Pd", "2a", 0, 0, 0], ["Pd", "4i", 0.165, 0, 0.501], ["Pd", "4i", 0.2541, 0, 0.2516], ["Cu", "4i", 0.0831, 0, 0.7469], ["Au", "2d", 0, 0.5, 0.5], ["Au", "4i", 0.3334, 0, 0.0014], ["Au", "4i", 0.4169, 0, 0.7474]], "relaxed_in": "r²SCAN", "starting_structure": "a calculated one from the Alexandria database"}, "ground_state": {"method": "r²SCAN", "program": "our DFT code", "energy_above_hull_meV_per_atom": 25, "magnetic_order": "none"}, "notes_on_the_results": {"notes": ["Within 1.5 eV of the Fermi level the density of states, per eV and atom and averaged over about 0.1 eV, is highest (2.13) at −0.75 eV. Within 1.5 eV of the Fermi level it is lowest (0.24) at +1.25 eV.", "The remaining notes are on the crystal's structure and ground state.", "Another structure of this formula, one from Alexandria in space group C2/m too but with its atoms arranged differently, lies 8 meV per atom below the crystal."]}, "run_times": {"this_property": ["Our DFT code, r²SCAN single point with density of states (12 atoms, 10×10×10 k-mesh, 18×18×18 k-mesh for the density of states): 5.9 min on 16 vCPUs (Intel Xeon)."]}}